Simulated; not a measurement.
{"formula": "RhAu2Zn5", "space_group": "I4/mmm", "property": "electric field gradients and quadrupole couplings", "method": {"name": "r²SCAN", "program": "dft", "known_error": "These runs use's own PAW data, which differ from the ground state's."}, "notes": ["The gradients are for atoms at rest. Vzz is the tensor's principal value of largest size. A coupling is the size of eQVzz/h, for the isotope's tabulated quadrupole moment Q (Stone, IAEA, INDC(NDS)-0833, 2021). A site's number counts its element's sites in the structure's order.", "Spin–orbit coupling is left out, which can move the gradients at and beside Au. In our tests it moved some heavy elements' by next to nothing, and Bi's in Bi₂Se₃ by over half."], "caution": "Some of these results are doubtful; see the notes after them.", "structure": {"cell": {"a": 4.012, "c": 14.533}, "sites": [["Rh", "2a", 0, 0, 0], ["Au", "4e", 0, 0, 0.2399], ["Zn", "2b", 0, 0, 0.5], ["Zn", "8g", 0, 0.5, 0.1182]], "relaxed_in": "r²SCAN", "starting_structure": "a calculated one from the Alexandria database"}, "values": {"sites": {"Rh": {"Vzz_1e21_V_per_m2": -1.61, "asymmetry": 0.0}, "Au": {"Vzz_1e21_V_per_m2": 8.29, "asymmetry": 0.0, "Vzz_axis": "along c", "isotope": "197Au", "quadrupole_coupling_size_MHz": 110, "highest_NQR_line_MHz": 54.8}, "Zn1": {"Vzz_1e21_V_per_m2": 5.4, "asymmetry": 0.0, "isotope": "67Zn", "quadrupole_coupling_size_MHz": 15.9, "highest_NQR_line_MHz": 4.78}, "Zn2": {"Vzz_1e21_V_per_m2": 4.05, "asymmetry": 0.66, "isotope": "67Zn", "quadrupole_coupling_size_MHz": 12.0, "highest_NQR_line_MHz": 3.34}}}, "ground_state": {"method": "r²SCAN", "program": "dft", "energy_above_hull_meV_per_atom": 34, "magnetic_order": "none"}, "notes_on_the_results": {"notes": ["By Löwdin's projections in the DFT code, Au's d orbitals hold 9.77 electrons, and dxy + dx²−y² − (dxz + dyz)/2 − dz² is −0.01, with z along the axis of Vzz. These counts move charge from anions to cations, so they compare only between sites with like neighbours, and to about 0.03 electron. A positive imbalance makes Vzz more positive, but uneven p orbitals, which aren't counted, often outweigh it.", "The gradient at Au is less sure than the known error says. Those of linear gold(I) were 11 to 38% too small, and those of square-planar gold(III) up to 1.9 mm/s off, most of all where the measured one is near zero.", "At Rh, Zn1 and Zn2, a coarser mesh of k-points may change the gradient by up to a quarter, or by 0.04 × 10²¹ V/m² where it is small."]}, "run_times": {"this_property": ["r²SCAN single point with electric field gradients (8 atoms, 3,200 k-points): 75 s on 4 vCPUs (Intel Xeon).", "r²SCAN single point with electric field gradients on a coarser k-mesh as a check (8 atoms, 1,728 k-points): 56 s on 4 vCPUs (Intel Xeon).", "r²SCAN single point (8 atoms, 800 k-points): 24 s on 4 vCPUs (AMD EPYC).", "Together these used 10 vCPU-minutes."]}}